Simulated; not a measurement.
{"formula": "Na3TlO2", "space_group": "Pnma", "property": "band gap under pressure", "method": {"name": "r²SCAN, from cells of slightly less and more volume with the shape and atoms relaxed, at 0 K", "program": "dft", "known_error": "In our tests of r²SCAN on nine mostly stiff crystals without moments, the gap's dE/d ln V was on average 1.0 eV from the measured one and its dE/dP 7 meV per GPa, though a soft crystal's error per GPa can be many times that."}, "notes": ["The slopes leave out spin–orbit coupling, which can change them.", "The remaining notes are on the crystal's structure and ground state.", "The gap in r²SCAN is typically 20 to 30% too narrow, by our tests."], "structure": {"cell": {"a": 11.419, "b": 6.68, "c": 5.347}, "sites": [["Na", "4c", 0.0769, 0.25, 0.2528], ["Na", "8d", 0.1662, -0.0019, 0.7522], ["Tl", "4c", 0.4093, 0.25, 0.7401], ["O", "4a", 0, 0, 0], ["O", "4c", 0.2427, 0.25, 0.4916]], "relaxed_in": "r²SCAN", "starting_structure": "a measured one from the Crystallography Open Database"}, "values": {"gap_slope_with_pressure_meV_per_GPa": 27.1, "gap_slope_with_log_volume_eV": -1.14, "least_direct_gap_slope_with_log_volume_eV": -1.47, "hydrostatic_bulk_modulus_GPa": 42.2}, "ground_state": {"method": "r²SCAN", "program": "dft", "energy_above_hull_meV_per_atom": 0, "band_gap_eV": 2.27, "band_gap_with_spin_orbit_eV": 2.22, "magnetic_order": "none"}, "notes_on_the_results": {"notes": ["With 2% less and more volume (steps of 0.02 in ln V), and the shape and atoms relaxed, the pressure changes by +0.88 and −0.80 GPa, which is a bulk modulus of 42.2 GPa. Each 1% of volume changes a by 0.30%, b by 0.32% and c by 0.39%.", "The r²SCAN gap changes by +22 meV when squeezed and by −23 meV when stretched, so dE/d ln V is −1.14 eV and dE/dP is 27.1 meV per GPa.", "The least direct gap changes by +29 meV when squeezed and by −30 meV when stretched, so its dE/d ln V is −1.47 eV and its dE/dP is 34.8 meV per GPa."]}, "run_times": {"this_property": ["r²SCAN relaxation in a fixed cell, 6 runs (24 atoms, 108 k-points): from 10 s (2 steps) to 30 s (3 steps) on 16 vCPUs, summing to 1.9 min.", "r²SCAN single point with band energies, 3 runs (24 atoms, 24 k-points, bands at 32 k-points): 7 to 12 s each on 16 vCPUs (AMD EPYC), summing to 29 s.", "Together these used 39 vCPU-minutes."]}}